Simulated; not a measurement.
{"formula": "C16H10N4", "space_group": "C2", "property": "orbital make-up of the electronic states", "method": {"name": "r²SCAN+rVV10, with Löwdin's projections of the states", "program": "our DFT code", "known_error": "In our tests on 61 crystals, our DFT code and VASP agreed within 0.05 eV on a centre and 1 point on a share nine times in ten, but another choice of orbitals often changes a share by 10 to 60% of itself, and typically moves a centre by 0.1 eV, or by 0.3 for an early metal's d and 0.7 for a metal's p."}, "notes": ["Our DFT code projects the states on free atoms' orbitals, made orthogonal by Löwdin's method, and our own script averages over energy, so counts and shares are approximate.", "A shell's centre is the mean energy of the middle 80% of its filled states, over all its element's atoms, and its marks are the means around their 10% and 90% points. Its count includes its share of the bonds, so a formally empty shell has one too.", "What a shell has below the lowest energy that is counted, as in the 2s bands of N, O and F, is left out, so its count can be short.", "Energies are from the valence-band top, and states are counted down to −12 eV. A shell may have gaps between its marks, so its centre is a mean and needn't be a level. Weight in a distant band can pull a mark far out, and the centre too.", "The shares of the highest filled and the lowest empty state are means over any states that are degenerate with them. Those within 0.3 eV can differ, since a flatter band nearby can outweigh that state.", "The rest of the states lies in shells that aren't named, such as most elements' outer s, or in no orbital, as between the atoms.", "The remaining notes are on the crystal's structure and ground state.", "In a crystal of molecules, the gap in r²SCAN+rVV10 was typically 35 to 45% narrower than by G₀W₀ in our tests."], "values": {"filled_shells": {"C 2p": {"electrons_per_atom": 2.7, "centre_eV": -4.78, "lower_mark_eV": -9.4, "upper_mark_eV": -0.9}, "H 1s": {"electrons_per_atom": 0.7, "centre_eV": -5.59, "lower_mark_eV": -9.8, "upper_mark_eV": -2.9}, "N 2p": {"electrons_per_atom": 3.6, "centre_eV": -3.45, "lower_mark_eV": -9.2, "upper_mark_eV": -0.4}}, "shares_within_0.3_eV_of_the_valence_band_top_percent": {"C 2p": 50, "N 2p": 43, "H 1s": 1, "the rest": 6}, "shares_within_0.3_eV_of_the_conduction_band_bottom_percent": {"C 2p": 61, "N 2p": 36, "the rest": 3}, "shares_of_the_highest_filled_state_percent": {"C 2p": 83, "N 2p": 17, "the rest": 1}, "shares_of_the_lowest_empty_state_percent": {"C 2p": 64, "N 2p": 33, "the rest": 3}}, "structure": {"cell": {"a": 22.183, "b": 3.778, "c": 6.871, "beta": 105.51}, "sites": [["C", "4c", 0.0287, 0, 0.4635], ["C", "4c", 0.0746, 0.149, 0.214], ["C", "4c", 0.0874, 0.8805, 0.5857], ["C", "4c", 0.0974, 0.7232, 0.7783], ["C", "4c", 0.139, 0.9217, 0.5005], ["C", "4c", 0.1562, 0.6141, 0.8824], ["C", "4c", 0.1989, 0.8107, 0.6119], ["C", "4c", 0.2071, 0.6577, 0.798], ["H", "4c", 0.058, 0.6867, 0.8407], ["H", "4c", 0.0673, 0.2493, 0.0613], ["H", "4c", 0.1636, 0.4931, 0.0301], ["H", "4c", 0.2378, 0.8444, 0.5464], ["H", "4c", 0.2533, 0.5672, 0.8798], ["N", "4c", 0.0224, 0.1273, 0.2797], ["N", "4c", 0.1318, 0.0614, 0.3132]], "relaxed_in": "r²SCAN+rVV10", "starting_structure": "a measured one from the Crystallography Open Database"}, "ground_state": {"method": "r²SCAN+rVV10", "program": "our DFT code", "energy_above_hull_meV_per_atom": 223, "magnetic_order": "none"}, "notes_on_the_results": {"notes": ["The remaining notes are on the crystal's structure and ground state.", "Its volume ends 6% smaller than in the measured structure from which it began. The calculation leaves out thermal and zero-point expansion."]}, "run_times": {"this_property": ["Our DFT code, r²SCAN+rVV10 single point with density of states (30 atoms, 196 k-points, 2,025-point k-mesh for the density of states): 2.5 min on 16 vCPUs (Intel Xeon)."]}}